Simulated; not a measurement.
{"material": "amorphous SiO₂/largely crystalline HfO₂ with an oxide layer of 50% Ge and 50% La", "family": "dipole layers between amorphous silica and largely crystalline hafnia", "design": {"dopant": "Ge", "codopant": "La", "share": 50}, "added_cations_1e14_per_cm2": {"Ge": 3.63, "La": 3.63}, "method": "Learned potentials made this structure. NEP89 quenched the two films, and PET-MAD relaxed them, and then, with every mass set to 25 u, melted the middle of the stack at 5000 K, held it at 3200 K for 4.5 ps, cooled it to 1400 K in 9 ps and then to 100 K, and relaxed it. r²SCAN at 500 eV (PAW, Γ point, dipole correction) then relaxed it for up to 12 steps, towards 0.12 eV/Å. Atoms tagged 0 stayed where the potentials put them, and those tagged 2 moved as one body. The undoped stacks' and crystalline oxides' values were calculated beforehand in the DFT code, with the same PAW files. A threshold shift is the vacuum step of a blank, which is the same stack with a layer of HfO₂, less this stack's.", "check_against_measurements": "This method missed its check: for six elements, differences between mean shifts were 0.32 V off, where 0.25 was allowed and predicting no change gives 0.44. That supports a large change's direction, and not its size. The other quantities are unchecked. No measured shift was compared for Ge.", "limits": "There is no silicon channel, gate metal or fixed charge, and the layer was put at the interface by hand. The potentials have no explicit long-range electrostatics. PET-MAD's energies favour large dipoles more than r²SCAN's do, so it probably exaggerates differences between layers. The slab's free faces can set its gap. The melt's height is fixed by an assumed volume for each oxide, which the added thickness mostly repeats.", "note": "This is one small glass. Its step scatters from glass to glass by 0.6 to 1.2 V, depending on the layer, so only the mean of many is a prediction. A state's shares are as the DFT code divides it among the atoms, and another division would give other shares.", "zero_of_the_shifts": "The blank only adds HfO₂ to HfO₂, which should shift nothing, yet its vacuum step lies 0.26 ± 0.05 V from that of the stack with no layer, for an unknown cause. So the zero of these shifts is unsure by about that much, and those from the blank were mostly more negative than the measured ones.", "threshold_shift_of_all_cells_V": {"mean": -0.325, "standard_error": 0.071, "cells": 128, "mean_from_the_stack_with_no_layer": -0.06}, "r2SCAN": {"vacuum_step_hafnia_less_silica_eV": 0.496, "slab_gap_eV": 3.24, "highest_filled_state_shares": {"O": 0.96, "Si": 0.0, "Hf": 0.04, "La": 0.0, "Ge": 0.0}, "lowest_empty_state_shares": {"O": 0.59, "Si": 0.09, "Hf": 0.07, "La": 0.07, "Ge": 0.19}, "threshold_shift_V": -2.318, "largest_force_left_eV_per_angstrom": 0.106, "dopants": {"Ge": {"effective_coordination_number": 4.18, "oxygen_bond_angstrom": 1.776, "share_of_its_oxygens_on_Si": 0.38, "share_of_its_oxygens_on_Hf": 0.56}, "La": {"effective_coordination_number": 5.89, "oxygen_bond_angstrom": 2.49, "share_of_its_oxygens_on_Si": 0.14, "share_of_its_oxygens_on_Hf": 0.82}}, "Si_O_Si_bridges": 44, "oxygens_on_one_Si": 8, "O_O_bonds": 0}, "structure_from_the_learned_potentials": {"cell_angstrom": [10.5, 10.5, 29.0], "elements": "O O Si O O O O O O Si Si Si Si O O Si O Si O O O Si Si O O Si O O Si O O O O Si O Si Si O O Si O O O O O O O O Si O O O Si O O O O Si Si Si Si O Si Si O O O O O Si O O Hf O O Hf O Hf Hf O O O Hf Hf O O Hf O Hf O Hf O O O Hf O Hf O O O O O Hf O O O O O O O O O O O O O O O O Hf O O Hf Hf O O O Hf O O Hf Hf O O O Hf O O Hf Hf O Hf Hf Hf O La O O O O O O Ge O O O O La O Ge Ge La La Ge O O", "tags": "1100100101001000111011101110101010011110011010010110010101100001001110102121212121212111222222121111122122221112111121111112112222112222122121221111111111111111111111", "positions_angstrom": [[10.47, 2.158, 12.319], [4.523, 8.351, 9.782], [0.344, 5.976, 6.069], [9.718, 9.804, 5.257], [3.619, 4.186, 10.325], [4.152, 6.838, 7.756], [7.251, 0.693, 5.142], [9.983, 7.196, 10.805], [0.529, 8.757, 7.376], [7.111, 10.158, 11.196], [0.458, 9.596, 8.748], [3.5, 6.407, 6.329], [4.748, 6.224, 13.484], [6.832, 5.11, 6.619], [0.654, 3.058, 7.8], [5.507, 4.121, 6.487], [6.947, 10.395, 9.612], [8.877, 8.306, 10.434], [8.116, 5.359, 9.072], [6.113, 8.684, 7.761], [1.574, 2.214, 10.195], [5.091, 4.032, 9.606], [7.228, 6.06, 10.213], [4.323, 5.068, 5.872], [1.026, 8.394, 12.625], [1.86, 9.358, 11.62], [4.306, 4.741, 12.919], [5.189, 3.599, 7.995], [0.438, 2.077, 9.049], [5.562, 2.706, 5.615], [7.866, 5.79, 11.696], [8.28, 10.356, 7.345], [5.972, 2.626, 13.352], [6.818, 10.139, 8.028], [4.544, 0.043, 5.225], [1.498, 1.923, 11.783], [3.11, 4.477, 11.857], [5.781, 9.531, 11.807], [9.502, 9.224, 9.307], [5.759, 1.071, 5.779], [3.595, 9.379, 7.376], [5.207, 7.043, 12.135], [5.897, 2.942, 10.55], [9.48, 6.137, 6.998], [2.52, 3.01, 12.455], [8.721, 3.647, 7.349], [3.735, 7.748, 5.367], [1.469, 9.315, 10.031], [0.486, 8.895, 5.742], [9.507, 2.215, 9.852], [8.423, 9.298, 11.626], [1.92, 6.02, 6.546], [4.563, 8.34, 8.18], [10.24, 4.408, 10.994], [1.916, 9.595, 5.297], [5.758, 5.487, 9.928], [0.292, 7.362, 5.172], [4.743, 8.396, 11.373], [6.663, 2.547, 11.917], [8.717, 0.44, 5.873], [3.476, 9.358, 5.747], [0.119, 4.393, 5.59], [10.071, 3.192, 6.584], [9.519, 2.992, 11.275], [9.642, 1.796, 5.872], [0.574, 0.648, 8.372], [3.337, 8.864, 11.93], [1.875, 0.413, 12.158], [8.137, 3.288, 12.061], [8.234, 5.179, 7.486], [7.307, 1.065, 11.898], [5.866, 0.78, 7.375], [6.55, 5.95, 22.332], [4.366, 10.272, 14.949], [4.801, 7.063, 22.041], [5.994, 3.161, 17.627], [6.549, 4.577, 23.804], [6.017, 10.074, 16.16], [1.303, 3.286, 23.432], [6.447, 8.109, 16.145], [3.052, 4.577, 23.803], [4.462, 10.087, 17.543], [8.301, 8.536, 23.428], [6.947, 6.095, 16.308], [1.304, 9.791, 21.845], [3.417, 7.041, 14.06], [8.264, 0.534, 19.281], [2.594, 4.192, 18.274], [3.05, 5.95, 22.329], [3.05, 9.827, 23.804], [10.051, 0.703, 22.328], [10.051, 4.579, 23.804], [3.051, 2.136, 23.858], [6.551, 7.386, 23.857], [1.335, 5.929, 19.091], [1.302, 4.541, 21.848], [9.545, 3.32, 17.578], [10.063, 6.111, 20.12], [10.464, 5.894, 13.332], [9.9, 3.524, 15.539], [4.462, 3.752, 16.25], [8.299, 4.541, 21.849], [8.301, 3.286, 23.431], [7.576, 4.042, 16.539], [10.051, 2.138, 23.856], [3.05, 7.386, 23.854], [4.801, 1.814, 22.041], [10.051, 7.389, 23.856], [8.071, 6.914, 17.894], [8.764, 6.474, 15.464], [7.468, 10.102, 17.756], [8.299, 9.791, 21.844], [3.352, 6.483, 17.362], [10.098, 0.64, 20.213], [6.511, 0.504, 20.186], [0.072, 5.252, 17.508], [8.3, 7.065, 22.04], [3.049, 5.997, 20.182], [2.887, 0.522, 20.098], [0.871, 9.612, 19.76], [1.428, 0.171, 18.151], [7.789, 10.355, 15.061], [2.457, 2.115, 18.585], [6.551, 0.7, 22.331], [1.126, 7.214, 15.107], [9.414, 8.968, 19.257], [10.05, 9.829, 23.797], [1.302, 8.536, 23.428], [4.801, 9.788, 21.847], [1.302, 1.818, 22.041], [8.448, 7.222, 19.732], [0.039, 5.432, 15.468], [4.802, 4.539, 21.846], [6.552, 2.136, 23.857], [6.552, 9.827, 23.803], [4.802, 8.534, 23.43], [4.548, 2.117, 18.676], [8.301, 1.817, 22.04], [3.051, 0.7, 22.332], [4.817, 6.443, 19.357], [1.301, 7.066, 22.039], [4.733, 10.324, 19.498], [10.05, 5.951, 22.332], [4.802, 3.285, 23.43], [5.729, 5.238, 17.944], [4.046, 2.057, 14.667], [7.448, 7.647, 9.964], [0.54, 2.779, 18.72], [6.087, 1.745, 16.13], [0.825, 9.829, 15.643], [5.805, 5.948, 14.635], [1.396, 7.883, 18.807], [3.154, 4.838, 16.706], [2.214, 1.859, 16.502], [7.9, 2.446, 18.573], [4.775, 8.349, 19.367], [9.668, 1.307, 16.841], [8.044, 2.087, 14.768], [2.144, 5.775, 12.004], [0.816, 0.766, 16.576], [1.664, 6.911, 13.393], [8.973, 8.752, 16.304], [2.932, 8.604, 16.151], [9.637, 5.821, 11.804], [2.024, 4.689, 15.4], [6.645, 6.383, 20.23]]}, "structure_after_r2SCAN": {"cell_angstrom": [10.5, 10.5, 29.0], "elements": "O O Si O O O O O O Si Si Si Si O O Si O Si O O O Si Si O O Si O O Si O O O O Si O Si Si O O Si O O O O O O O O Si O O O Si O O O O Si Si Si Si O Si Si O O O O O Si O O Hf O O Hf O Hf Hf O O O Hf Hf O O Hf O Hf O Hf O O O Hf O Hf O O O O O Hf O O O O O O O O O O O O O O O O Hf O O Hf Hf O O O Hf O O Hf Hf O O O Hf O O Hf Hf O Hf Hf Hf O La O O O O O O Ge O O O O La O Ge Ge La La Ge O O", "tags": "1100100101001000111011101110101010011110011010010110010101100001001110102121212121212111222222121111122122221112111121111112112222112222122121221111111111111111111111", "positions_angstrom": [[10.366, 2.281, 12.278], [4.488, 8.416, 9.769], [0.344, 5.976, 6.069], [9.718, 9.804, 5.257], [3.534, 4.222, 10.246], [4.152, 6.838, 7.756], [7.251, 0.693, 5.142], [9.948, 7.216, 10.696], [0.529, 8.757, 7.376], [7.113, 10.205, 11.191], [0.458, 9.596, 8.748], [3.5, 6.407, 6.329], [4.624, 6.293, 13.39], [6.832, 5.11, 6.619], [0.654, 3.058, 7.8], [5.507, 4.121, 6.487], [6.944, 10.413, 9.6], [8.838, 8.335, 10.39], [8.067, 5.382, 9.056], [6.113, 8.684, 7.761], [1.523, 2.235, 10.183], [5.027, 4.055, 9.585], [7.17, 6.106, 10.184], [4.323, 5.068, 5.872], [0.993, 8.384, 12.524], [1.808, 9.411, 11.6], [4.216, 4.813, 12.798], [5.189, 3.599, 7.995], [0.405, 2.074, 9.039], [5.562, 2.706, 5.615], [7.817, 5.884, 11.664], [8.28, 10.356, 7.345], [5.847, 2.654, 13.226], [6.818, 10.139, 8.028], [4.544, 0.043, 5.225], [1.387, 1.977, 11.769], [3.002, 4.529, 11.774], [5.77, 9.613, 11.79], [9.487, 9.277, 9.295], [5.759, 1.071, 5.779], [3.595, 9.379, 7.376], [5.119, 7.132, 12.07], [5.8, 2.914, 10.467], [9.48, 6.137, 6.998], [2.438, 3.058, 12.398], [8.721, 3.647, 7.349], [3.735, 7.748, 5.367], [1.479, 9.323, 9.998], [0.486, 8.895, 5.742], [9.458, 2.21, 9.8], [8.4, 9.308, 11.605], [1.92, 6.02, 6.546], [4.563, 8.34, 8.18], [10.143, 4.454, 10.855], [1.916, 9.595, 5.297], [5.71, 5.499, 9.917], [0.292, 7.362, 5.172], [4.693, 8.512, 11.363], [6.587, 2.573, 11.83], [8.717, 0.44, 5.873], [3.476, 9.358, 5.747], [0.119, 4.393, 5.59], [10.071, 3.192, 6.584], [9.42, 3.052, 11.189], [9.642, 1.796, 5.872], [0.574, 0.648, 8.372], [3.325, 9.078, 11.914], [1.676, 0.454, 12.148], [8.02, 3.39, 11.914], [8.234, 5.179, 7.486], [7.335, 1.135, 11.835], [5.866, 0.78, 7.375], [6.241, 6.249, 22.128], [4.108, 10.417, 14.833], [4.492, 7.362, 21.837], [5.761, 3.334, 17.518], [6.24, 4.876, 23.6], [5.769, 10.198, 16.038], [0.994, 3.585, 23.228], [6.16, 8.232, 16.022], [2.743, 4.876, 23.599], [4.192, 10.309, 17.394], [7.992, 8.835, 23.224], [6.753, 6.24, 16.206], [0.995, 10.09, 21.641], [3.291, 7.086, 13.957], [7.981, 0.689, 19.148], [2.328, 4.412, 18.096], [2.741, 6.249, 22.125], [2.742, 10.126, 23.6], [9.742, 1.002, 22.124], [9.742, 4.878, 23.6], [2.742, 2.435, 23.654], [6.242, 7.685, 23.653], [1.028, 6.15, 18.963], [0.994, 4.84, 21.644], [9.287, 3.487, 17.488], [9.76, 6.388, 19.948], [10.355, 5.92, 13.25], [9.707, 3.662, 15.448], [4.24, 3.929, 16.116], [7.99, 4.84, 21.645], [7.992, 3.585, 23.227], [7.374, 4.19, 16.417], [9.742, 2.437, 23.652], [2.741, 7.684, 23.65], [4.492, 2.114, 21.837], [9.742, 7.688, 23.652], [7.857, 7.128, 17.733], [8.572, 6.641, 15.333], [7.182, 10.243, 17.627], [7.99, 10.09, 21.64], [3.209, 6.684, 17.186], [9.84, 0.874, 20.005], [6.207, 0.745, 20.001], [-0.192, 5.425, 17.402], [7.992, 7.364, 21.836], [2.754, 6.263, 19.99], [2.565, 0.751, 19.904], [0.612, 9.859, 19.579], [1.194, 0.344, 17.923], [7.529, 10.487, 14.936], [2.191, 2.331, 18.382], [6.242, 0.999, 22.127], [0.946, 7.354, 15.023], [9.148, 9.208, 19.076], [9.741, 10.128, 23.593], [0.993, 8.835, 23.224], [4.492, 10.087, 21.643], [0.994, 2.116, 21.837], [8.15, 7.495, 19.57], [-0.186, 5.574, 15.386], [4.493, 4.838, 21.642], [6.243, 2.435, 23.653], [6.243, 10.126, 23.599], [4.493, 8.833, 23.226], [4.277, 2.316, 18.522], [7.992, 2.116, 21.836], [2.742, 0.999, 22.128], [4.516, 6.676, 19.146], [0.992, 7.365, 21.835], [4.434, 10.559, 19.356], [9.741, 6.25, 22.128], [4.493, 3.584, 23.226], [5.527, 5.389, 17.829], [3.862, 2.188, 14.571], [7.41, 7.685, 9.9], [0.3, 2.969, 18.601], [5.849, 1.892, 16.024], [0.514, 10.049, 15.431], [5.699, 6.018, 14.507], [1.1, 8.093, 18.566], [2.942, 5.041, 16.544], [1.916, 2.078, 16.295], [7.635, 2.617, 18.452], [4.422, 8.58, 19.189], [9.384, 1.468, 16.748], [7.826, 2.226, 14.717], [2.011, 5.792, 11.924], [0.531, 0.969, 16.388], [1.562, 6.917, 13.368], [8.746, 8.914, 16.165], [2.632, 8.832, 16.135], [9.588, 5.86, 11.706], [1.821, 4.888, 15.226], [6.336, 6.704, 20.032]]}, "run_times": ["melt and quench of 2 cells with the learned potential PET-MAD, 64 runs (166 atoms): 2,904 to 7,029 s each on 4 vCPUs (AMD EPYC, Intel Xeon).", "r²SCAN relaxation, 128 runs (166 atoms): 100 to 1,535 s each on 16 vCPUs (AMD EPYC, Intel Xeon).", "HSE06 single point, 4 runs (166 atoms): 404 to 807 s each on 16 vCPUs (AMD EPYC, Intel Xeon)."]}